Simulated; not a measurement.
{"formula": "BiCuSnS4", "space_group": "Imma", "property": "electronic permittivity and Born charges", "method": {"name": "HSE06 perturbation theory, with the ions held, on the structure from r²SCAN", "program": "dft", "known_error": "In our tests of HSE06 on 19 crystals without moments, the electronic permittivity was typically 2% from the measured one, and at worst 35% too low."}, "notes": ["HSE06, or a U, can also open a gap in a crystal that is really a metal, and an insulator's response then doesn't apply to it.", "The indices and the reflectance, at normal incidence, hold well below the gap and above the vibrations, and the polarisability is by Clausius and Mossotti's relation. A single permittivity is a mean over directions, and the single index and the reflectance follow from the mean electronic permittivity. The principal indices are listed lowest first, and the birefringence is their spread.", "Tensors have x along a and y in the plane of a and b, and a Born tensor is that of the atom at its site's listed position, with a row for each direction of the field. An element's sites are numbered in the structure's order.", "The structure's stability wasn't tested in HSE06.", "The remaining notes are on the crystal's structure and ground state.", "The ground state's two gaps alone don't show whether spin–orbit coupling has inverted the bands.", "r²SCAN puts Cu's and Ag's filled d levels too high, so such a compound's gap is typically 0.6 to 1.1 eV too narrow, and can close."], "caution": "Some of these results are doubtful; see the notes after them.", "structure": {"cell": {"a": 7.62, "b": 7.738, "c": 10.723}, "sites": [["Bi", "4c", 0.25, 0.25, 0.25], ["Cu", "4e", 0, 0.25, 0.6331], ["Sn", "4a", 0, 0, 0], ["S", "8h", 0, 0.0107, 0.7598], ["S", "8i", 0.239, 0.25, 0.9893]], "relaxed_in": "r²SCAN", "starting_structure": "a calculated one from the Alexandria database"}, "values": {"electronic_permittivity": 9.72, "refractive_index": 3.12, "principal_refractive_indices": [3.088, 3.113, 3.151], "birefringence": 0.064, "reflectance_below_the_gap": 0.264, "electronic_polarisability_Å3_per_formula_unit": 28.1, "electronic_permittivity_tensor": [[9.69, 0, 0], [0, 9.53, 0], [0, 0, 9.93]], "born_charges_e": [{"site": "Bi", "mean": 4.57, "tensor": [[5.51, 0, 1.2], [0, 3.89, 0], [1.23, 0, 4.3]]}, {"site": "Cu", "mean": 0.89, "tensor": [[0.84, 0, 0], [0, 0.93, 0], [0, 0, 0.9]]}, {"site": "Sn", "mean": 4.35, "tensor": [[3.56, 0, 0], [0, 5.21, 1.34], [0, 1.44, 4.28]]}, {"site": "S1", "mean": -2.43, "tensor": [[-2.94, 0, 0], [0, -2.57, -0.23], [0, -0.65, -1.78]]}, {"site": "S2", "mean": -2.47, "tensor": [[-2.02, 0, -0.38], [0, -2.44, 0], [-0.01, 0, -2.96]]}]}, "ground_state": {"method": "r²SCAN", "program": "dft", "energy_above_hull_meV_per_atom": 57, "magnetic_order": "none"}, "notes_on_the_results": {"notes": ["The DFT code puts the error of ε∞ from its k-points at 0.21, or 2.2% of its mean, which is within the 5% that we allow.", "The crystal has no gap in r²SCAN, and a separate run found one of 0.33 eV in HSE06. Band gap in HSE06, with spin–orbit coupling: 0.29 eV, against 0.33 eV without it. With it the least direct gap is 0.98 eV.", "Where the gap without exact exchange is narrow or closed, as it is here, HSE06's electronic permittivity can be far off. In our test on PbS, as HSE06 relaxed it, it was 24% too low."]}, "run_times": {"this_property": ["HSE06 single point (14 atoms, 3×3×3 k-mesh): 22 s on 16 vCPUs (Intel Xeon).", "HSE06 DFPT permittivity and Born charges with their ground state (14 atoms, 3×3×3 k-mesh, 6×6×6 k-mesh for the field's response in a reduced basis, 2×2×2 k-mesh for the exact exchange in that response): 24 min on 32 vCPUs (Intel Xeon).", "Together these used 13 vCPU-hours."]}}